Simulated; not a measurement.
{"formula": "Y2PtSn", "space_group": "P2_1/m", "property": "relaxed structure and formation energy", "method": {"name": "r²SCAN", "program": "our DFT code", "known_error": "On alloys and other crystals with few anions or none in our tests, it missed measured formation enthalpies by 0.05 eV per atom and volumes by 1.5% on average. Its competing phases and elements may have used one too. Put on one zero, their energies agreed within 0.13 meV per atom in nine of ten, but about one magnetic run in fifty ended in another state."}, "notes": ["A learned potential took the relaxation's first steps, and DFT finished it. No distortion of lower symmetry was looked for, except any that an order of spins or orbitals brings, so the crystal may be unstable against one.", "The values with spin–orbit coupling rest on a further run, with no atom moved. All the others leave it out. In our tests on six compounds, our DFT code and VASP differed by 0.01 eV per atom on average in the coupling's effect on the formation energy.", "The hull is built from a list of measured and predicted phases of these elements, in the same method. Most of those were relaxed by a learned potential and then loosely by DFT, which in a few left the potential's cell as it was.", "In our tests the cohesive energies of 22 transition metals missed by 0.4 eV per atom on average, and a compound carries its elements' errors in proportion.", "The states at the Fermi level are averaged over about 0.1 eV.", "A label such as Y1 counts that element's sites, in the structure's order.", "The formation energy is relative to hcp Y (ferromagnetic in r²SCAN, unlike the real metal; the moments lower that metal by about 40 meV per Y atom), fcc Pt and grey Sn.", "Our list of phases has no other structure of this formula, so none was compared.", "r²SCAN puts grey tin, the reference for Sn, about 0.1 eV per atom too far below white tin, the metal (against the real difference in Mehl et al., arXiv:2010.07168). So a metal's formation energy can be about 0.1 eV too high for each Sn atom, as our fit to measured intermetallics also finds, with a wide scatter. That changes its energy above the hull only where elemental Sn is a competing phase."], "values": {"formation_energy_eV_per_atom": -1.12, "energy_above_hull_meV_per_atom": 0, "cohesive_energy_eV_per_atom": 5.42, "band_gap_eV": 0.0, "states_at_fermi_level_per_eV_per_atom": 0.25, "unenhanced_sommerfeld_coefficient_mJ_per_K2_per_mol_of_atoms": 0.59, "density_g_per_cm3": 8.13, "volume_Å3_per_atom": 25.09, "magnetic_order": "none", "formation_energy_with_spin_orbit_eV_per_atom": -1.108, "band_gap_with_spin_orbit_eV": 0.0, "states_at_fermi_level_with_spin_orbit_per_eV_per_atom": 0.26, "dimensions_of_bonding": 3, "is_polar": false, "nearest_neighbours_Å": {"Pt–Sn": 2.91, "Y–Pt": 2.92}, "neighbours": {"Y1": "4 Pt (2 at 2.93, 1 at 3.04 and 1 at 3.45 Å), 3 Sn (2 at 3.18 and 1 at 3.20 Å) and 5 Y (2 at 3.63, 1 at 3.69 and 2 at 3.80 Å)", "Y2": "3 Pt (2 at 2.92 and 1 at 3.32 Å), 4 Sn (1 at 3.15, 1 at 3.16 and 2 at 3.18 Å) and 5 Y (1 at 3.69, 2 at 3.78 and 2 at 3.80 Å)", "Pt": "2 Sn at 2.91 Å and 7 Y at 2.92 to 3.45 Å", "Sn": "2 Pt at 2.91 Å and 7 Y at 3.15 to 3.20 Å"}, "lowest_mixture_of_other_formulas": [{"formula": "Y5Sn4", "space_group": "Pnma", "share_of_atoms": 0.45, "formation_energy_eV_per_atom": -0.891, "structure_is_from": "the Materials Project"}, {"formula": "YPt", "space_group": "Pnma", "share_of_atoms": 0.4, "formation_energy_eV_per_atom": -1.351, "structure_is_from": "the Materials Project"}, {"formula": "YPtSn", "space_group": "P-62m", "share_of_atoms": 0.15, "formation_energy_eV_per_atom": -1.183, "structure_is_by_analogy": true}], "energy_above_that_mixture_meV_per_atom": -2}, "structure": {"cell": {"a": 6.067, "b": 4.352, "c": 8.157, "beta": 111.22}, "sites": [["Y", "2e", 0.205, 0.25, 0.4472], ["Y", "2e", 0.2287, 0.25, 0.9051], ["Pt", "2e", 0.6669, 0.25, 0.2945], ["Sn", "2e", 0.6751, 0.25, 0.7925]], "relaxed_in": "r²SCAN", "before_relaxation": {"source": "a calculated one from the Alexandria database", "space_group": "P2_1/m", "cell": {"a": 6.079, "b": 4.399, "c": 8.095, "beta": 111.23}, "sites": [["Y", "2e", 0.2026, 0.25, 0.4452], ["Y", "2e", 0.2298, 0.25, 0.9063], ["Pt", "2e", 0.6653, 0.25, 0.2947], ["Sn", "2e", 0.6773, 0.25, 0.7921]]}}, "notes_on_the_results": {"notes": ["The relaxed crystal is itself among the listed phases, one from Alexandria.", "No lower state came from starting with parallel spins.", "Its electrons could fill whole bands, but these overlap the next by at least 0.88 eV."]}, "run_times": {"relaxation_and_ground_state": ["The learned potential PET-MAD, first guess at the structure, which DFT may not use (8 atoms): 17 s on 4 vCPUs (AMD EPYC).", "Our DFT code, r²SCAN single point, 4 runs (8 atoms): from 13 s (50 k-points, spin-polarised) to 23 s (168 k-points, spin-polarised, light settings) on 4 vCPUs (AMD EPYC), summing to 70 s.", "Our DFT code, r²SCAN single point (8 atoms, 480 k-points): 13 s on 16 vCPUs (AMD EPYC).", "Our DFT code, r²SCAN relaxation (8 atoms, 210 k-points, 5 steps): 17 s on 16 vCPUs (AMD EPYC).", "Our DFT code, r²SCAN single point with band energies (8 atoms, 240 k-points, bands at 324 k-points): 13 s on 16 vCPUs (AMD EPYC).", "Our DFT code, r²SCAN single point with density of states (8 atoms, 96 k-points, 768-point k-mesh for the density of states): 10 s on 16 vCPUs (AMD EPYC).", "Our DFT code, r²SCAN+SOC single point with density of states (8 atoms, 96 k-points, 768-point k-mesh for the density of states): 30 s on 16 vCPUs (AMD EPYC).", "Together these used 28 vCPU-minutes."]}}